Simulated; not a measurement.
{"formula": "Gd2C3", "space_group": "I-43d", "property": "magnetic ground state among collinear orders", "method": {"name": "r²SCAN", "program": "dft", "known_error": "On compounds whose moments are Gd's in our tests, it told rightly whether a magnet has a net moment or is an antiferromagnet in 74 of 88, and gave a net moment to 14 of the 68 antiferromagnets. Its competing phases and elements may have used one too. Put on one zero, their energies agreed within 0.13 meV per atom in nine of ten, but about one magnetic run in fifty ended in another state."}, "notes": ["The moments are spins alone, and a site's is that within a sphere whose radius is about 0.4 of its atom's shortest bond.", "r²SCAN can choose the wrong magnetic order in a metal."], "caution": "Some of these results are doubtful; see the notes after them.", "structure": {"cell": {"a": 8.344}, "sites": [["Gd", "16c", 0.0514, 0.0514, 0.0514], ["C", "24d", 0.2956, 0, 0.25]], "relaxed_in": "r²SCAN", "starting_structure": "a calculated one from the Materials Project"}, "values": {"magnetic_order": "antiferromagnetic", "kind_of_order_is_decided_in_this_method": true, "net_moment_μB_per_formula_unit": 0.0, "site_moments_μB": {"Gd": [7.02, -7.02]}, "list_of_orders": [{"order": "the ground state's order (spins opposed in none of the Gd–Gd pairs at 3.43 Å and all at 3.61 Å)", "energy_meV_per_magnetic_atom": -49}, {"order": "spins opposed in 1/4 of the Gd–Gd pairs at 3.43 Å and 3/4 at 3.61 Å", "energy_meV_per_magnetic_atom": -34}, {"order": "spins opposed in half of the Gd–Gd pairs at 3.43 Å and half at 3.61 Å", "energy_meV_per_magnetic_atom": -24}, {"order": "spins opposed in 1/3 of the Gd–Gd pairs at 3.43 Å and half at 3.61 Å", "energy_meV_per_magnetic_atom": -20}, {"order": "spins opposed in all of the Gd–Gd pairs at 3.43 Å and half at 3.61 Å", "energy_meV_per_magnetic_atom": -3.1}, {"order": "parallel spins", "energy_meV_per_magnetic_atom": 0}]}, "ground_state": {"method": "r²SCAN", "program": "dft", "energy_above_hull_meV_per_atom": 23}, "notes_on_the_results": {"notes": ["By their coarse meshes of k-points, the list's energies can be several meV off.", "Spins are parallel out to 3.42 Å, and opposed in all of the Gd–Gd pairs at 3.61 Å and in all at 3.81 Å.", "This is the lowest state found from 16 collinear starts. The list's distances and energies, per Gd, are from rougher runs with fewer k-points, on the structure relaxed from parallel spins. With the two compared states relaxed and with the full k-points, this state lies 50 meV per Gd below parallel spins. The list leaves out further states, from −20 up."]}}